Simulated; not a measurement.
{"fragment": "AlH(CH3)2", "formula": "AlC2H7", "covered_by": "PF3*, 3 in the cell, or 3.2 a nm²", "face": "NiAl(110)", "about": "Part of a network of reactions for the thermal atomic layer deposition of NiAl on itself. The slab was cut from the crystal at rev-vdW-DF2's lattice (a = 2.881 Å), and is 6.2 Å thick, with its lowest 50% of atoms held and Al and Ni outermost. In rev-vdW-DF2 it had the lowest surface energy of 8 endings of 5 low-index faces that aren't polar, each in its smallest cell, at chemical potentials midway between those of the film's equilibria with its two neighbouring solids. In rev-vdW-DF2's tests of this slab with Cl, CO and an adatom, a finer k-mesh than the energies' moved an energy of adsorption by up to 0.02 eV (1.2%), a wider cell (where the site was the same) by 0.01 eV (1.1%), and more held layers by 0.04 eV (2.9%), where the percentages are of those energies' mean size.", "method": "Plane-wave PAW DFT in our DFT code. rev-vdW-DF2 made the structures and vibrations, from starts that learned potentials proposed, and r²SCAN+rVV10, optB88-vdW and RPBE are single points on those structures. optB88-vdW is close kin to rev-vdW-DF2, so their agreement shows little. RPBE has no dispersion, so it binds large fragments too weakly, to the slab and to each other. A star marks what is adsorbed. Energies are electronic, with no zero-point energy unless they say so. PET-MAD ran with D3 dispersion. The slab is Al32Ni32, with its lowest 32 atoms held, in a cell of 0.94 nm² by 25 Å, with a dipole correction. Its k-mesh is 2×2 shifted for structures and 3×3 for energies, which are extrapolated from a Gaussian smearing of 0.2 eV. Each energy had a search for lower electronic states. rev-vdW-DF2's also tested for a magnet, and the other methods have spin only where it found one. In a bond or a structure the slab's atoms are marked (s) and the layer's (l), and z is from the slab's highest atom under the layer alone. Atoms count as bonded within 1.22 times the sum of their covalent radii plus 0.1 Å, and hollows of different stacking aren't told apart. Wavenumbers are with the slab held still, so by the reduced mass the stretch of a bond to one of its atoms is too low, by up to about half where that atom is much the lighter. The layer is held still too, so the stretch of a heavy atom's bond to one of its light atoms can be several times too low. The layer's copies are spectators, and whatever the equation names is added to them. Every structure has that same count, which stay whole on the slab but are arranged anew, and its energy is taken against the layer alone, as its own search arranged it, which needn't be the lowest way. What is added can squeeze the spectators into the rest of a small cell, which can cost more than on a wide face at this coverage. Only a metal atom that is added, bare or in a complex, may bond to spectators, and not if one of its ligands is their like. Any other bond to one counts as another species, and so as another step. Whether such a layer would form, or last at a process's temperature, isn't tested here.", "the_layer_alone_in_rev-vdW-DF2": {"copies_by_their_bonds": {"P to 1 Ni": 3}}, "known_errors": ["Against 9 binding energies of H, O and small molecules on Ru, Rh and Ir, derived from measurements, the mean absolute error was 0.33 eV (29% of the mean size) in rev-vdW-DF2, 0.49 (43%) in r²SCAN+rVV10, 0.33 (29%) in optB88-vdW and 0.29 (25%) in RPBE. In rev-vdW-DF2, all of them were too strong. RPBE's error is mostly that of NH₃ and two alkanes, which it binds too weakly or not at all. In rev-vdW-DF2, 7 differences between them of over 0.2 eV (0.61 on average) were 25% off, and 100% had the right sign. So rev-vdW-DF2 missed our pass mark (0.2 eV and 25%, with differences under 50% off and 85% right in sign). Trends between faces are barely tested. No measured case had a halogen, a precursor or a large ligand, or was on Mo or a compound.", "In all 26 whole reactions that were checked against tabulated enthalpies (of metal halides, carbonyls and RuO₄), all four methods put the way from the gaseous precursor to the film too far uphill, by a mean 1.6 to 1.9 eV a molecule (47% to 57% of the mean size). Their spread doesn't show this error, and how it's shared among the steps is unknown.", "That check is of clean faces. Among spectators only two values were checked, water's binding among O on Ru and CO's barrier to burning among O on Rh (with 0.44 of a layer, against the measured 0.5), and the mean absolute error was 0.18 eV (20% of the mean size) in rev-vdW-DF2, 0.33 (37%) in r²SCAN+rVV10, 0.18 (21%) in optB88-vdW and 0.27 (30%) in RPBE. These are too few for a pass.", "A lower arrangement may exist. A fragment that is no step's reactant has seldom had such a start.", "Of 161 random states and tops on covered faces, a search twice as long from another seed found one lower by over 0.1 eV for 29 (18%), by 1.12 eV at most, and only a higher one for 25. It found one for 1 of the 2 that had none.", "In 14 random cases with no spin in the narrower cells, VASP's r²SCAN+rVV10 gave the saddles' heights over their two ends within 0.008 eV of this program's on average (1.0% of their mean size), and 0.04 eV at worst."], "search": "The learned potential PET-MAD relaxed 56 starts, and then 32 changes to the lowest. The starts brought the free molecule down onto the layer or into a hole in it, or took its poses from the clean face, so a lower form may lie behind a barrier. Some were set aside, as it broke up (1 start). Another learned potential relaxed the lowest again. DFT relaxed 6 of the proposed structures.", "reaction": "AlH(CH3)2(g) → AlH(CH3)2*", "its_energy_eV": {"covered": {"rev-vdW-DF2": -1.61, "r²SCAN+rVV10": -1.94, "optB88-vdW": -1.62, "RPBE": -0.46, "range": "1.48 eV, 105% of their mean size (0.33 eV without RPBE)", "signs": "agree"}, "clean": {"rev-vdW-DF2": -1.78, "r²SCAN+rVV10": -2.09, "optB88-vdW": -1.72, "RPBE": -1.06}}, "rise_from_the_clean_face_eV": {"rev-vdW-DF2": 0.17, "r²SCAN+rVV10": 0.14, "optB88-vdW": 0.1, "RPBE": 0.6, "range": "0.50 eV, 198% of their mean size (0.07 eV without RPBE)", "signs": "agree"}, "entrance": "PET-MAD pressed the molecule through the layer onto the slab and lifted it off in several ways, and DFT relaxed only the highest point of the lowest one or two, with the height of its centre held and springs that keep its bonds from stretching far, which can raise it. A point whose layer then moved by over 0.8 Å is passed over, so the easiest way in may be lower. It lay 4.9 Å from the slab, and at -0.20 eV against the free molecule in rev-vdW-DF2. So no clear barrier over the gas was seen, but the potential may hide one further in. The layer moved by up to 0.5 Å in that relaxation, so a point further in may lie higher.", "in_rev-vdW-DF2": {"bonded": "Al to 2 Al and 2 Ni; H to 1 Ni", "bonded_on_the_clean_face": "Al to 2 Al and 2 Ni; H to 1 Ni", "bonds_to_the_slab_Å": {"Al1–Ni(s)": [2.52, 2.6], "Al1–Al(s)": [2.95, 2.96], "H10–Ni(s)": [1.55]}, "own_bonds_Å": {"Al1–C2": 1.98, "Al1–C6": 1.98, "Al1–H10": 1.88}, "bader_charge_e": 0.25, "bader_charges_e": {"Al1": 2.09, "C2": -0.7, "C6": -0.7}, "work_function_eV": {"the_layer_alone": 5.2, "with_it": 5.08}, "wavenumbers_cm-1": "90 121 135 140 146 177 214 236 263 292 550 567 598 636 637 697 942 1157 1169 1382 1393 1404 1418 1633 2930 2932 2999 3002 3040 3045", "to_the_nearest_spectators_Å": ["H7–F(l) 2.37", "H3–F(l) 2.38", "H10–P(l) 2.97"], "structure_Å": "Al1 0.00 0.00 1.95; C2 1.17 -1.12 3.08; H3 1.85 -1.86 2.63; H4 0.48 -1.69 3.72; H5 1.77 -0.46 3.73; C6 -1.42 0.73 3.11; H7 -2.35 1.13 2.67; H8 -1.72 -0.11 3.76; H9 -0.98 1.51 3.75; H10 1.05 1.48 1.45; Al(s) -1.58 1.38 -0.14; Al(s) 1.82 -1.03 -0.13; Ni(s) 0.93 1.33 -0.08; Ni(s) -0.67 -0.94 -0.29; F(l) -3.63 3.11 2.90; F(l) 4.16 -2.37 2.90; P(l) 2.71 3.85 2.09"}, "run_times": ["a search for a fragment's layers with the learned potential PET-MAD (96 atoms): 1,125 s on 16 vCPUs (AMD EPYC).", "anneals by molecular dynamics, and relaxations with a learned potential, and not DFT (76 atoms): 105 s on one shared H100.", "relaxations with a learned potential, and not DFT, 2 runs (76 to 86 atoms): 1 s each on one shared H100.", "rev-vdW-DF2 relaxation of a slab in our DFT code, 11 runs (76 to 86 atoms): 41 to 210 s each on 16 vCPUs (AMD EPYC, Intel Xeon).", "rev-vdW-DF2 single point on a slab in our DFT code, with a search for lower electronic states, 8 runs (76 to 86 atoms): 14 to 643 s each on 16 vCPUs (AMD EPYC, Intel Xeon).", "a search for a fragment's poses with the learned potential PET-MAD (74 atoms): 594 s on 16 vCPUs (AMD EPYC).", "a search for a fragment's poses among spectators with the learned potential PET-MAD (86 atoms): 1,234 s on 16 vCPUs (Intel Xeon).", "r²SCAN+rVV10 single point on a slab in our DFT code, with a search for lower electronic states, 4 runs (76 to 86 atoms): 117 to 245 s each on 16 vCPUs (AMD EPYC, Intel Xeon).", "optB88-vdW single point on a slab in our DFT code, with a search for lower electronic states, 4 runs (76 to 86 atoms): 37 to 42 s each on 16 vCPUs (AMD EPYC).", "RPBE single point on a slab in our DFT code, with a search for lower electronic states, 4 runs (76 to 86 atoms): 26 to 120 s each on 16 vCPUs (AMD EPYC, Intel Xeon).", "rev-vdW-DF2 force constants of an adsorbate by finite differences in our DFT code, 2 runs (86 atoms): 731 to 1,058 s each on 16 vCPUs (Intel Xeon).", "rev-vdW-DF2 relaxation with a molecule's height held in our DFT code, with the learned potential PET-MAD choosing the steps, 2 runs (86 atoms): 176 to 245 s each on 16 vCPUs (AMD EPYC, Intel Xeon)."]}